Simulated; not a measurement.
{"formula": "BaMn(SO4)2", "space_group": "C2/m", "property": "orbital make-up of the electronic states", "method": {"name": "r²SCAN+U (U = 1.7 eV on Mn), with Löwdin's projections of the states", "program": "our DFT code", "known_error": "In our tests on eleven compounds of Cr to Ni, VASP's U, which acts on other orbitals than our DFT code's, gave the d states 1 to 9 points more of the valence edge, in one made the lowest empty state another band's, and moved the d states' centre up by up to 0.4 eV and the anion's p down by up to 0.6 in the five where those were compared, while another choice of orbitals often changes a share by 10 to 60% of itself."}, "notes": ["Our DFT code projects the states on free atoms' orbitals, made orthogonal by Löwdin's method, and our own script averages over energy, so counts and shares are approximate.", "A shell's centre is the mean energy of the middle 80% of its filled states, over all its element's atoms, and its marks are the means around their 10% and 90% points. Its count includes its share of the bonds, so a formally empty shell has one too.", "What a shell has below the lowest energy that is counted, as in the 2s bands of N, O and F, is left out, so its count can be short.", "Energies are from the valence-band top, and states are counted down to −12 eV, or −17 for Ba 5p. A shell may have gaps between its marks, so its centre is a mean and needn't be a level. Weight in a distant band can pull a mark far out, and the centre too.", "The U lowers the filled states of the shell that it acts on and raises the empty ones, so these figures depend on its size.", "The shares of the highest filled and the lowest empty state are means over any states that are degenerate with them. Those within 0.3 eV can differ, since a flatter band nearby can outweigh that state.", "The empty d shell of Ba is projected on for the shares, and not for the counts.", "The d shell of Ba is wide enough to take in part of the neighbours' states, so its weight in the filled states can be too high.", "These states are calculated without spin–orbit coupling, which would split Ba 5p.", "The remaining notes are on the crystal's structure and ground state.", "In our tests on oxides of divalent Mn or Ni, the gap in r²SCAN with a U was mostly too narrow, by up to 1.8 eV.", "r²SCAN+U can choose the wrong magnetic order, or give one to a crystal that really has none."], "caution": "Some of these results are doubtful; see the notes after them.", "structure": {"cell": {"a": 8.361, "b": 5.307, "c": 7.933, "beta": 94.72}, "sites": [["Ba", "2a", 0, 0, 0], ["Mn", "2c", 0, 0, 0.5], ["S", "4i", 0.3738, 0, 0.7182], ["O", "4i", 0.2461, 0, 0.5821], ["O", "4i", 0.3136, 0, 0.8896], ["O", "8j", 0.0245, 0.2717, 0.2947]], "relaxed_in": "r²SCAN+U (U = 1.7 eV on Mn)", "starting_structure": "a guess, made by putting other elements into a structure that a learned potential had relaxed, and scaling its cell"}, "values": {"filled_shells": {"Ba 5p": {"electrons_per_atom": 6.0, "centre_eV": -11.55, "lower_mark_eV": -11.7, "upper_mark_eV": -10.1}, "Mn 3d": {"electrons_per_atom": 5.1, "centre_eV": -1.8, "lower_mark_eV": -4.8, "upper_mark_eV": -0.2}, "S 3p": {"electrons_per_atom": 1.2, "centre_eV": -7.17, "lower_mark_eV": -7.8, "upper_mark_eV": -4.8}, "O 2p": {"electrons_per_atom": 5.0, "centre_eV": -3.94, "lower_mark_eV": -7.9, "upper_mark_eV": -1.5}}, "shares_within_0.3_eV_of_the_valence_band_top_percent": {"Mn 3d": 58, "O 2p": 35, "S 3p": 1, "the rest": 5}, "shares_within_0.3_eV_of_the_conduction_band_bottom_percent": {"Mn 3d": 16, "Ba 5d": 12, "O 2p": 3, "S 3p": 2, "the rest": 67}, "shares_of_the_highest_filled_state_percent": {"Mn 3d": 56, "O 2p": 39, "the rest": 5}, "shares_of_the_lowest_empty_state_percent": {"Ba 5d": 9, "Mn 3d": 5, "O 2p": 2, "S 3p": 1, "the rest": 83}}, "ground_state": {"method": "r²SCAN+U", "program": "our DFT code", "energy_above_hull_meV_per_atom": 19, "magnetic_order": "antiferromagnetic"}, "notes_on_the_results": {"notes": ["The highest energy at which Ba 5p holds most of the states is −11.44 eV, and the next band begins 0.80 eV above that.", "The rest of the states lies in shells that aren't named, such as most elements' outer s, or in no orbital, as between the atoms. At the conduction-band bottom it is so large that the named shells are a poor description. Most metals' empty p shells aren't projected on, so their neighbours' counts and shares take in part of that weight."]}, "run_times": {"this_property": ["Our DFT code, r²SCAN+U single point with density of states, 2 runs (24 atoms, 96 k-points, 588-point k-mesh for the density of states, spin-polarised): 2.2 to 2.3 min each on 16 vCPUs (AMD EPYC).", "Of these, the runs added for the analysis of the shells (methods run: r²SCAN+U) used 35 vCPU-minutes.", "Of these, the runs added for the analysis of the band edges (methods run: r²SCAN+U) used 37 vCPU-minutes.", "A calculation may also rest on runs that weren't added for it."]}}